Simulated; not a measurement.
{"formula": "LiCuMnO4", "space_group": "Imma", "property": "relaxed structure and formation energy", "method": {"name": "r²SCAN+U (U = 3 eV on Cu and 1.7 eV on Mn)", "program": "dft", "known_error": "On oxides, oxysalts and halides of mono- and divalent Cu in our tests, each left out of the fit of its elements' energies, it missed measured formation enthalpies by 0.02 eV per atom on average. Its competing phases and elements may have used any of our builds. Put on one zero, their energies agreed within 0.13 meV per atom in nine of ten, but about one magnetic run in fifty ended in another state."}, "notes": ["A learned potential took the relaxation's first steps, and DFT finished it. No distortion of lower symmetry was looked for, except any that an order of spins or orbitals brings, so the crystal may be unstable against one.", "The hull is built from a list of measured and predicted phases of these elements, in the same method. Most of those were relaxed by a learned potential and then loosely by DFT, which in a few left the potential's cell as it was.", "The energies of the metals with a U, and of O₂, F₂ and Cl₂, each have a shift that is fitted to measured formation enthalpies.", "A label such as O1 counts that element's sites, in the structure's order.", "The formation energy is relative to bcc Li, Cu's fitted energy, Mn's fitted energy and O₂'s fitted energy.", "Our list of phases has no other structure of this formula, so none was compared.", "The relaxed crystal is itself among the listed phases, one from the Materials Project.", "In our tests on ten oxides and oxychlorides of divalent Cu, the gap in r²SCAN with a U missed measured ones by 0.4 eV on average, and was from 1.0 too narrow to 0.4 too wide.", "r²SCAN+U can choose the wrong magnetic order, or give one to a crystal that really has none.", "Where Cu is beyond divalent, the gap and the moments can be false: r²SCAN with a U gave both to LaCuO₃, whose films are paramagnetic metals (Wang et al., arXiv:2504.07369, 2025)."], "structure": {"cell": {"a": 5.724, "b": 5.805, "c": 8.201}, "sites": [["Li", "4e", 0, 0.25, 0.6211], ["Cu", "4a", 0, 0, 0], ["Mn", "4c", 0.25, 0.25, 0.25], ["O", "8h", 0, 0.0312, 0.2434], ["O", "8i", 0.2316, 0.25, 0.0204]], "relaxed_in": "r²SCAN+U (U = 3 eV on Cu and 1.7 eV on Mn)", "before_relaxation": {"source": "a calculated one from the Materials Project", "space_group": "Imma", "cell": {"a": 5.771, "b": 5.851, "c": 8.447}, "sites": [["Li", "4e", 0, 0.25, 0.6207], ["Cu", "4a", 0, 0, 0], ["Mn", "4c", 0.25, 0.25, 0.25], ["O", "8h", 0, 0.0307, 0.2508], ["O", "8i", 0.2271, 0.25, 0.0221]]}}, "values": {"formation_energy_eV_per_atom": -1.56, "energy_above_hull_meV_per_atom": 22, "band_gap_eV": 0.74, "gap_is_direct": false, "least_direct_gap_eV": 1.13, "density_g_per_cm3": 4.62, "volume_Å3_per_atom": 9.73, "magnetic_order": "ferrimagnetic", "kind_of_order_is_decided_in_this_method": true, "net_moment_μB_per_formula_unit": 1.0, "dimensions_of_bonding": 3, "is_polar": false, "nearest_neighbours_Å": {"Mn–O": 1.89, "Li–O": 1.93, "Cu–O": 1.97}, "neighbours": {"Li": "4 O (2 at 1.93 and 2 at 1.97 Å) [LiO₄ tetrahedron]", "Cu": "6 O (4 at 1.97 and 2 at 2.00 Å) [CuO₆ octahedron, angles 81 to 99°]", "Mn": "6 O (2 at 1.89 and 4 at 1.91 Å) [MnO₆ octahedron, angles 83 to 97°]", "O1": "2 Mn at 1.91 Å, 1 Li at 1.97 Å and 1 Cu at 2.00 Å", "O2": "1 Mn at 1.89 Å, 1 Li at 1.93 Å and 2 Cu at 1.97 Å"}, "shortest_distances_of_other_pairs_Å": {"Mn–Mn": 2.86, "Cu–Mn": 2.89, "Cu–Cu": 2.9, "Li–Cu": 3.36, "Li–Mn": 3.36, "Li–Li": 3.52}, "lowest_mixture_of_other_formulas": [{"formula": "Li9Cu3Mn12O32", "space_group": "C2", "share_of_atoms": 0.533, "formation_energy_eV_per_atom": -1.912, "structure_is_by_analogy": true}, {"formula": "CuO", "space_group": "C2/c", "share_of_atoms": 0.229, "formation_energy_eV_per_atom": -0.813, "structure_is_from": "the Materials Project"}, {"formula": "Li2MnO3", "space_group": "C2/m", "share_of_atoms": 0.171, "formation_energy_eV_per_atom": -2.198, "structure_is_from": "the Materials Project"}, {"formula": "O2", "share_of_atoms": 0.067}], "energy_above_that_mixture_meV_per_atom": 22}, "notes_on_the_results": {"notes": ["Through its 4 O, Li shares corners with 6 Cu and 6 Mn. Through its 6 O, Cu shares edges with 2 Cu and 4 Mn, and corners with 6 Li. Through its 6 O, Mn shares edges with 4 Cu and 2 Mn, and corners with 6 Li.", "Occupations of the d shells' natural orbitals, out of 1 for each spin, with U = 3 eV on Cu and 1.7 eV on Mn: Cu, majority 1.00 × 3, 0.99 × 2 and minority 1.00 × 2, 0.99, 0.57, 0.53; Mn, majority 0.99 × 3, 0.52, 0.49 and minority 0.32 × 2, 0.12 × 2, 0.10.", "The band gap runs from the top of the valence bands at the zone-boundary point k = (0, 0, 1) in the minority spin to the bottom of the conduction bands at the zone-boundary point k = (0, 0, 1) in the other. The least direct gap within one spin lies at the zone-boundary point k = (0, 0, 1). Here k is in the reciprocal axes of the conventional cell."]}, "run_times": {"relaxation_and_ground_state": ["The learned potential PET-OMat, first guess at the structure, which DFT may not use (14 atoms): 7 s on 4 vCPUs (Intel Xeon).", "r²SCAN+U single point, 7 runs (14 atoms, spin-polarised): from 10 s to 32 s (both of those: 4×4×4 k-mesh) on 4 vCPUs, summing to 1.8 min.", "r²SCAN+U single point, 3 runs (spin-polarised): from 12 s (14 atoms, 384 k-points) to 38 s (28 atoms, 64 k-points, light settings) on 16 vCPUs (AMD EPYC), summing to 62 s.", "r²SCAN+U search for the lowest filling of the orbitals (14 atoms, 16 k-points, spin-polarised, light settings): 18 s on 4 vCPUs (Intel Xeon 6975P-C).", "r²SCAN+U relaxation (14 atoms, 5×5×5 k-mesh, spin-polarised, 5 steps): 22 s on 4 vCPUs (Intel Xeon 6975P-C).", "r²SCAN+U single point, 5 runs (14 atoms, 5×5×5 k-mesh, light settings): from 14 s to 33 s (both of those: spin-polarised) on 4 vCPUs (Intel Xeon), summing to 1.8 min.", "r²SCAN+U single point, 8 runs (spin-polarised): from 11 s (14 atoms, 5×5×5 k-mesh, light settings) to 25 s (28 atoms, 64 k-points, light settings) on 16 vCPUs, summing to 2.1 min.", "r²SCAN+U relaxation (14 atoms, 5×5×5 k-mesh, spin-polarised, 5 steps): 15 s on 16 vCPUs (Intel Xeon).", "r²SCAN+U single point with band energies, 2 runs (14 atoms, 300 k-points, spin-polarised): 8 s (bands at 4 k-points) and 28 s (bands at 152 k-points) on 16 vCPUs.", "Together these used 82 vCPU-minutes."]}}